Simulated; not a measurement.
{"formula": "Sr2MgAg4In3", "space_group": "P-4m2", "property": "electric field gradients and quadrupole couplings", "method": {"name": "r²SCAN", "program": "dft", "known_error": "In our tests on 74 crystals, 83 quadrupole couplings of various elements lay typically 10% from the measured ones, and within 25% four times in five, though small ones can be far off."}, "notes": ["Spin–orbit coupling is left out, which can move the gradients at and beside In. In our tests it moved some heavy elements' by next to nothing, and Bi's in Bi₂Se₃ by over half."], "caution": "Some of these results are doubtful; see the notes after them.", "structure": {"cell": {"a": 4.661, "c": 11.663}, "sites": [["Sr", "2g", 0, 0.5, 0.2584], ["Mg", "1a", 0, 0, 0], ["Ag", "1c", 0.5, 0.5, 0.5], ["Ag", "1d", 0, 0, 0.5], ["Ag", "2g", 0, 0.5, 0.8647], ["In", "1b", 0.5, 0.5, 0], ["In", "2g", 0, 0.5, 0.6295]], "relaxed_in": "r²SCAN", "starting_structure": "a calculated one from the Alexandria database"}, "values": {"sites": null}, "ground_state": {"method": "r²SCAN", "program": "dft", "energy_above_hull_meV_per_atom": 66, "magnetic_order": "none"}, "notes_on_the_results": {"notes": ["The gradients are for atoms at rest. Vzz is the tensor's principal value of largest size, in 10²¹ V/m², and η its asymmetry. C_Q is the size of eQVzz/h, for ¹¹⁵In, which has spin 9/2 and Q = +772 mb (Stone, IAEA, INDC(NDS)-0833, 2021). A site's number counts its element's sites in the structure's order. None is given as a value, since a gradient at In didn't settle.", "At In1, Vzz = −2.28 along c and η = 0, so ¹¹⁵In has C_Q = 42.6 MHz and its highest NQR line at 7.10 MHz.", "The gradient at In2 didn't settle, since its Vzz of about −0.41 changes by 0.28 on a coarser mesh of k-points.", "By Löwdin's projections, In1's p orbital along the axis of Vzz holds 0.93 electrons, and the two across it 0.96 each on average. These counts move charge from anions to cations, so they compare only between sites with like neighbours, and to about 0.03 electron. In our tests an imbalance of under 0.2 electron followed the gradient poorly.", "Vzz at other sites: Sr +1.59, Mg +0.41, Ag1 −0.06, Ag2 +0.51, Ag3 +5.69. Vzz at Ag1 is unsure, since it changes much with the k-points.", "At another element's site that isn't called unsure, a coarser mesh of k-points may change the gradient by up to a quarter, or by 0.04 × 10²¹ V/m² where it is small."]}, "run_times": {"this_property": ["r²SCAN single point with electric field gradients (10 atoms, 1,568 k-points): 29 s on 16 vCPUs (AMD EPYC).", "r²SCAN single point with electric field gradients (10 atoms, 726 k-points): 60 s on 4 vCPUs (AMD EPYC).", "r²SCAN single point (10 atoms, 384 k-points): 51 s on 4 vCPUs (AMD EPYC).", "Together these used 15 vCPU-minutes."]}}